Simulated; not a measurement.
{"defect": "a vacancy of O", "passivant": "F", "place": "0.1 Å into the amorphous Hf₀.₅Zr₀.₅O₂ from interface 2, the first interface of SiO₂ with Hf₀.₅Zr₀.₅O₂", "stack": "Hf₀.₅Zr₀.₅O₂/SiO₂ on Si(001)", "series": ["the passivants of one O vacancy (at O249, a vacancy of O) in a stack of Hf₀.₅Zr₀.₅O₂/SiO₂ on Si(001), by the passivant"], "model": "The clean cell has 289 atoms and is 10.9 × 10.9 Å in the plane. It repeats 16 Å of Si, 6 Å of amorphous SiO₂, 10 Å of amorphous Hf₀.₅Zr₀.₅O₂ and 6 Å of amorphous SiO₂, with no vacuum. The cell is a periodic stack of 16 Å of Si(001), at its own r²SCAN lattice in the plane, and 10 Å of amorphous Hf₀.₅Zr₀.₅O₂, of about 7.5 g/cm³, with 6 Å of amorphous SiO₂ between them on each side. The channel's two faces have 24 Si–O and 4 Si–H bonds, and 2 Si–Si between their own atoms. The film has just enough oxygen to close every shell. The learned potentials NEP89 and PET-MAD melted the film and cooled it over about 160 ps, with restraints that kept the faces' chosen bonds, the layers and a small dipole, and kept it from crystallising. It was chosen from several such quenches for a clean gap and a weak field in the channel, in r²SCAN, as HfO₂/SiO₂ on Si(001), whose elements were then changed. r²SCAN made and undid 12 defects in it, to let it settle, and relaxed its atoms and its period. A real interface has many local structures, and this is only one model.", "method": "Plane-wave PAW DFT in our DFT code, with waves that fade out about a cutoff of 510 eV and end at 561, the one k-point (¼, ¼, ¼) and 0.01 eV of Gaussian smearing. The meta-GGA r²SCAN and the screened hybrid HSE06 each relaxed all the atoms, at a fixed lattice. The learned potential PET-MAD, which knows no charge, relaxed 42 starts of the bare defect and 92 with the passivant, and proposed their forms. Rough neutral single points, and then the relaxed states' orbitals, suggested which charges could be stable with the Fermi level between about -1.6 and 2.7 eV on HSE06's scale below. No charge past ±4 was tried, nor past ±2 in a cell that differs from the clean one only by an O atom or an added H. r²SCAN relaxed the likeliest forms, and any that were built by rule, with the charge +2, +1, 0, −1 or −2 when bare and +1 or 0 with the passivant. In each charge that the bare defect or the passivated one held, it also relaxed any new form among the lowest two that another learned potential found from those forms and 32 or more distortions. For the bare and the passivated defect that search had two rounds, whose starts and forms are counted together, repeats included. The second had more and other distortions, and handed up to twice as many forms to r²SCAN. HSE06 relaxed the lowest of them, and further starts. Each charge's lowest state was then solved again with a free spin and a search for lower electronic states. A charge counts only if it stays at the defect, and its periodic images are removed by this study's own solution of Komsa and Pasquarello's model for layered dielectrics. The single points are only of the charges that HSE06 holds. So small a cell can't show a shallow level. A layer's band edges are calculated apart, in the same functional on a k-mesh, and lined up by the potential at its inner atoms. They are the bulk material's, and lack a thin layer's confinement, though a monolayer's are those of the lone sheet. A crystal's have r²SCAN's shift from spin–orbit coupling, which nothing else has, and a glass's lie in the tails of its bands. No energy has vibrations or temperature.", "known_errors": "Against 10 measured activation energies of H₂'s reaction with dangling bonds and of the H's loss, with zero-point terms, HSE06 was 0.35 eV off on average (16% of their size). That missed our marks, but beat predicting no change between like cases. The others' mean misses were: HISS 0.36 eV (17%), r²SCAN 0.39 eV (18%). At the Si and Ge of a channel, its barriers counted from H₂ in the gas were on average 0.33 eV too low (21%), and its energies to free an H atom 0.48 eV too high (18%). Some of the measured barriers count from H₂ dissolved in the oxide, which could move that first error by 0.1 eV (6%) either way. Those are all in Si, SiGe, SiC or SiO₂, and no other material's, passivant's or step's energy was checked. r²SCAN's anharmonic X–H stretches were on average 2.6% from 12 measured ones, some of them on free surfaces. That failed our check, as it did no better between like cases than predicting no change. Against 10 measured levels of dangling bonds at Si and SiC under SiO₂, HSE06 was 0.58 eV off on average (28% of the gap). That failed our check, as it did no better between like cases than predicting no change. On Si its +1/0 levels were on average 0.31 eV too low (28%), and its 0/−1 levels 0.13 eV too high (12%). On SiC those of a C adatom over a second-layer C, which may not be the measured centre, were 2.01 eV too high (62%). Against 46 measured levels of main-group defects in bulk crystals, placed in the middle of such stacks' channels, HSE06 gave a value for 43, and was 0.13 eV off on average (7% of the gap). That missed our marks, but beat predicting no change between like cases. Against 24 measured levels of transition metals placed likewise, HSE06 was 0.18 eV off on average (13% of the gap). That passed our check. Against 9 measured levels in insulators, which are less surely assigned, HSE06 gave a value for 7, and was 0.54 eV off on average (8% of the insulator's calculated gap), mostly too low. That missed our marks, but beat predicting no change between like cases. Against 36 measured valence offsets at insulators, HSE06 was 0.73 eV off on average (36% of their size), mostly too low. That missed our marks, but beat predicting no change between like cases. HSE06's isotropic hyperfine couplings were a median of 22% from 9 measured ones. That missed our marks, but beat predicting no change between like cases. This stack's HSE06 barrier for holes from Si into amorphous SiO₂, as a mean over its interfaces, is 0.60 eV (13%) under the median of 4 laboratories' measurements. This stack's HSE06 barrier for electrons from the valence edge of Si into amorphous SiO₂, as a mean over its interfaces, is 0.63 eV (15%) under the median of 2 laboratories' measurements. A 4×4 k-mesh moved r²SCAN's formation energies of seven defects by up to 0.03 eV (about 1%) in a stack on Si that is 12 Å wide, and a Si vacancy's by 0.18 eV (about 5%) in one of 11 Å. The search for forms had one round unless the method says two, and it can miss a lower one, above all in a glass. After one round, a harder search put some charge over 0.1 eV lower in r²SCAN in 18 of 70 random defects, by 0.55 eV on average (19% of those formation energies) and up to 1.3. After two, a third round did so in 8 of 50 others, by 0.47 eV on average (23% of those formation energies) and up to 1.0. A state with fewer than two unpaired electrons had our DFT code's light search for lower electronic states, and its standard one lowered none of 180 such states. In 139 defects, VASP's r²SCAN levels on the same structures differed by 0.02 eV on average (0.8% of the first layer's HSE06 gap). In 73 cases drawn at random, a wider search from another seed found a passivated form over 0.1 eV lower in r²SCAN for 21, by up to 3.44 eV (74% of its binding energy). In 69 cases, VASP's r²SCAN binding energy on the same structures differed by 0.03 eV on average (0.5%).", "notes": ["Bare: In HSE06's charge +2 a neighbouring O has moved into the vacant site and left its own, which makes another defect. So a level between such a charge and another joins two different defects.", "Bare: In HSE06's charge +2 the stack has rebonded well beyond the defect, and an atom over 5 Å away has moved by over 1 Å. Its energy and levels include that rearrangement.", "Bare: No vacancy was annealed. An ionic glass can close up around an ionised one, so charge +2 may reach lower forms, which would raise its levels. In two bulk cells of amorphous IGZO, anneals gained 0.5 to 0.9 eV, though much of that may have been the glass's own ageing.", "Bare: The defect may have further levels in its own layer's wider gap, since a charge whose orbital lies in the bands of Si can't be kept on it here.", "Bare: A level within about 1 eV of an edge of amorphous Hf₀.₅Zr₀.₅O₂ may be that of a carrier which the glass traps by itself, beside the defect.", "Bare: At a level outside the gap of Si, one of the two charges would in time give its carrier to those bands. It stays at the defect here, since this thin cell's gap is wider or its own atoms hold it.", "With the passivant: Other charges were tried only in r²SCAN, which gave none that HSE06 took up. This cell can't show a shallow level.", "With the passivant: The defect may have further levels in its own layer's wider gap, since a charge whose orbital lies in the bands of Si can't be kept on it here.", "Bare: In a separate study of the same states, a cell of twice the area moved HSE06's level 0/−1 by +0.15 eV (14% of the gap). So the levels aren't converged to better than that."], "conventions": "Edges, levels and orbitals count from each functional's own valence edge of Si, where that layer comes nearest to the bare defect. A built-in field makes that edge vary with depth, which moves any energy that changes the charge. A binding energy is what it takes to remove the passivant, and a reaction energy is negative where passivation gives energy off. An energy at an edge or at mid-gap has the Fermi level there in Si, and each defect in its lowest held charge. Atoms keep their numbers in the clean stack, added ones follow those, and z runs across the layers. Each near atom is at its periodic image nearest the defect, so a bond may cross the cell's edge. An IAO charge is an atom's charge in our DFT code's intrinsic atomic orbitals.", "band_edges_eV": {"HSE06": {"Si": {"valence": 0.0, "conduction": 1.13}, "amorphous SiO₂": {"valence": -3.47, "conduction": 4.0}, "amorphous Hf₀.₅Zr₀.₅O₂": {"valence": -3.1, "conduction": 2.2}}, "HISS": {"Si": {"valence": 0.0, "conduction": 1.41}, "amorphous SiO₂": {"valence": -3.99, "conduction": 4.55}, "amorphous Hf₀.₅Zr₀.₅O₂": {"valence": -3.54, "conduction": 2.57}}, "TASK": {"Si": {"valence": 0.0, "conduction": 1.0}, "amorphous SiO₂": {"valence": -3.22, "conduction": 5.27}, "amorphous Hf₀.₅Zr₀.₅O₂": {"valence": -2.84, "conduction": 2.16}}, "r²SCAN": {"Si": {"valence": 0.0, "conduction": 0.76}, "amorphous SiO₂": {"valence": -2.88, "conduction": 3.48}, "amorphous Hf₀.₅Zr₀.₅O₂": {"valence": -2.63, "conduction": 1.59}}, "G₀W₀ from HSE06, in the bulk crystal, on HSE06's scale, with no like correction to the defect's levels": {"known_error": "G₀W₀'s edges aren't shown to be better than the hybrids'. It has no vertex terms or vibrations, its gap of Si is 1.41 eV, or 26% over the 1.12 measured at room temperature, and a start from r²SCAN made seven crystals' gaps 6 to 15% narrower.", "Si": {"valence": -0.55}}}, "binding_energy_eV": {"against a free F atom": {"at the conduction edge": {"HSE06": 5.22, "HISS": 5.46, "r²SCAN": 5.61}}}, "effect on the gap of Si": {"bare, it has a deep level in the gap; with the passivant, it has the charge +1 across the gap, as a fixed charge or an ionised donor": ["HSE06", "HISS", "r²SCAN"]}, "lowest_held_charges_as_the_Fermi_level_rises_through_that_gap": {"bare": {"HSE06": ["+2", "0"], "HISS": ["+2", "0"], "TASK": ["+2", "0"], "r²SCAN": ["+2", "0"]}, "passivated": {"HSE06": ["+1"], "HISS": ["+1"], "r²SCAN": ["+1"]}}, "charge_transition_levels_eV": {"passivated": "No deep level was found."}, "agreement_of_the_functionals": {"spread_of_the_binding_energy_at_mid-gap": "0.56 eV, or 10% of HSE06's binding energy", "all_give_the_reaction_with_the_elements_one_sign": true, "all_give_one_effect_on_the_gap": true}, "bare_at_mid-gap_in_HSE06": [{"charge": "+2", "net_spin_moment_mu_B": 0, "atoms": [{"atom": "Si269", "bonds_angstrom": {"O163": 1.557, "O242": 1.599, "O252": 1.646, "O262": 1.742}, "bond_angles_degrees": [101.8, 102.5, 107.6, 107.7, 116.3, 119.3], "iao_charge": 1.77, "iao_charge_in_the_clean_stack": 1.76}, {"atom": "Zr230", "bonds_angstrom": {"O265": 2.001, "O130": 2.041, "O158": 2.054, "O277": 2.057, "O139": 2.177, "O252": 2.271}, "iao_charge": 1.62, "iao_charge_in_the_clean_stack": 1.57}, {"atom": "Zr260", "bonds_angstrom": {"O221": 1.89, "O190": 2.002, "O158": 2.059, "O259": 2.103, "O183": 2.145}, "iao_charge": 1.68, "iao_charge_in_the_clean_stack": 1.68}, {"atom": "Hf123", "bonds_angstrom": {"O265": 2.028, "O261": 2.029, "O142": 2.055, "O270": 2.173, "O247": 2.249, "O218": 2.318}, "iao_charge": 1.59, "iao_charge_in_the_clean_stack": 1.6}, {"atom": "O193", "bonds_angstrom": {"Zr174": 1.928, "Hf204": 2.043}, "bond_angles_degrees": [136.7], "iao_charge": -0.76, "iao_charge_in_the_clean_stack": -0.79}, {"atom": "Zr144", "bonds_angstrom": {"O229": 1.961, "O195": 2.081, "O130": 2.101, "O218": 2.135, "O196": 2.135, "O263": 2.428}, "iao_charge": 1.62, "iao_charge_in_the_clean_stack": 1.62}, {"atom": "O158", "bonds_angstrom": {"Zr230": 2.054, "Zr245": 2.055, "Zr260": 2.059}, "bond_angles_degrees": [103.9, 109.8, 133.4], "iao_charge": -0.76, "iao_charge_in_the_clean_stack": -0.83}, {"atom": "Hf150", "bonds_angstrom": {"O247": 1.958, "O248": 2.013, "O246": 2.015, "O261": 2.077, "O178": 2.163}, "iao_charge": 1.61, "iao_charge_in_the_clean_stack": 1.61}], "distances_across_the_defect_angstrom": {"Si269–Zr230": 3.35, "Zr230–Zr260": 3.78, "Si269–Zr260": 4.75}, "new_bonds_angstrom": {"Zr144–O218": 2.13, "O183–Hf253": 2.74, "Hf239–O286": 2.52, "O262–Si269": 1.74}, "broken_bonds_angstrom": {"Hf123–O193": 3.61, "Zr144–O158": 3.78, "Hf150–O218": 3.62, "O173–Zr208": 2.9}, "largest_move_of_a_host_atom_angstrom": {"within 5 Å": 1.83, "beyond": 1.03}, "included_correction_for_periodic_images_eV": -0.25}], "passivated_in_HSE06": [{"charge": "+1", "net_spin_moment_mu_B": 0, "atoms": [{"atom": "F290", "bonds_angstrom": {"Zr230": 2.147, "Zr260": 2.321, "Zr245": 2.396}, "bond_angles_degrees": [90.5, 91.4, 98.3], "iao_charge": -0.52}, {"atom": "Hf253", "bonds_angstrom": {"O197": 1.971, "O179": 2.055, "O195": 2.056, "O231": 2.086, "O121": 2.124, "O244": 2.527}, "iao_charge": 1.57, "iao_charge_in_the_clean_stack": 1.56}, {"atom": "O259", "bonds_angstrom": {"Si189": 1.596, "Zr260": 1.991}, "bond_angles_degrees": [160.1], "iao_charge": -0.85}], "new_bonds_angstrom": {"O190–Zr230": 2.42, "Zr230–F290": 2.15, "O244–Hf253": 2.53, "Zr245–F290": 2.4, "Zr260–F290": 2.32, "O261–Hf268": 2.47, "O262–Si269": 1.75}, "broken_bonds_angstrom": {"Hf253–O259": 3.31}, "largest_move_of_a_host_atom_angstrom": {"within 5 Å": 1.11, "beyond": 0.51}, "included_correction_for_periodic_images_eV": -0.07, "near_atoms_angstrom": {"F290": [0.0, 0.0, 0.0], "Zr230": [-2.03, 0.02, 0.69], "Zr260": [0.1, -2.22, -0.67], "Zr245": [0.79, -0.6, 2.18], "O158": [-0.76, -1.82, 1.44], "O265": [-0.99, 0.77, 2.26], "O183": [1.64, -1.98, 0.64], "O190": [-1.83, -1.56, -1.14], "O163": [0.8, 2.37, -0.98], "O252": [-1.82, 2.13, -0.68], "O264": [2.73, 1.03, -0.21], "O221": [1.0, -1.62, -2.25], "Si269": [-0.57, 2.45, -1.7], "O284": [1.8, 1.22, 2.24], "Zr216": [1.87, 2.61, 0.7], "O242": [-0.68, 1.68, -3.1], "O139": [-3.48, 0.24, -1.01], "O259": [0.07, -4.15, -1.14], "O197": [1.11, 3.83, 2.41], "O121": [0.93, 4.65, 0.09], "O179": [1.44, -3.49, 2.91], "O195": [-1.15, -4.65, 1.5], "Si189": [0.56, 5.23, -1.36], "Hf253": [0.8, -5.17, 1.92], "O231": [2.73, -4.83, 1.23], "O244": [0.26, -5.25, 4.39]}}], "higher_forms_with_the_passivant": {"charge +1": {"r²SCAN": [{"eV_higher": 0.35, "net_spin_moment_mu_B": 0, "new_bonds_angstrom": {"O183–Hf253": 2.36, "O190–Zr230": 2.41, "Zr230–F290": 2.19, "Zr245–F290": 2.33, "Zr260–F290": 2.45, "O262–Si269": 1.74}, "broken_bonds_angstrom": {"O183–Zr245": 3.06, "Hf253–O259": 3.28}}, {"eV_higher": 0.55, "net_spin_moment_mu_B": 0, "new_bonds_angstrom": {"Zr230–F290": 2.32, "Zr260–F290": 2.41, "Si269–F290": 1.73}}]}}, "charges_tried_and_not_held_with_the_passivant": {"r²SCAN": {"0": "an electron lay in the stack's own empty states, wholly or in part"}}, "run_times": ["r²SCAN relaxation in our DFT code, 18 runs (288 to 289 atoms): 153 to 1,771 s each on 16 vCPUs (AMD EPYC, AMD EPYC 9755, Intel Xeon, Intel Xeon 6975P-C).", "search of the defect's forms with the learned potential PET-MAD, 4 runs (288 to 289 atoms): 367 to 753 s each on 16 vCPUs (AMD EPYC).", "r²SCAN single point with a search for lower states in our DFT code, 4 runs (288 to 289 atoms): 189 to 403 s each on 32 vCPUs (AMD EPYC).", "r²SCAN rough single points on the proposed forms in our DFT code, 10 runs (288 to 289 atoms): 140 to 677 s each on 16 vCPUs (AMD EPYC, AMD EPYC 9755, Intel Xeon, Intel Xeon 6975P-C).", "relaxations with a learned potential, and not DFT, 7 runs (288 to 289 atoms): 8 to 18 s each on one shared H100.", "HSE06 relaxation in our DFT code, 4 runs (288 to 289 atoms): 420 to 1,147 s each on 32 vCPUs (AMD EPYC, Intel Xeon).", "HSE06 single point with a search for lower states in our DFT code (289 atoms): 1,316 s on 32 vCPUs (AMD EPYC).", "HSE06 relaxation in our DFT code, 4 runs (288 to 289 atoms): 38 to 123 s each on one H100.", "HSE06 single point with a search for lower states in our DFT code, 4 runs (288 to 289 atoms): 66 to 72 s each on one H100.", "HISS single point with a search for lower states in our DFT code, 4 runs (288 to 289 atoms): 90 to 104 s each on one H100.", "HISS single point with a search for lower states in our DFT code (289 atoms): 1,552 s on 32 vCPUs (AMD EPYC).", "TASK single point with a search for lower states in our DFT code, 3 runs (288 atoms): 21 to 32 s each on one H100.", "TASK single point with a search for lower states in our DFT code (289 atoms): 173 s on 32 vCPUs (AMD EPYC).", "r²SCAN relaxation in our DFT code, 11 runs (289 atoms): 16 to 52 s each on one H100.", "r²SCAN single point with a search for lower states in our DFT code (289 atoms): 20 s on one H100."]}